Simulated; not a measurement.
{"formula": "Hf3Cu4Si2", "space_group": "P-62m", "property": "core-level shift in X-ray photoemission", "of": {"line": "Si 2p", "reference": "silicon, in space group 227"}, "method": {"name": "r²SCAN without spin–orbit coupling, with a core electron lifted to the Fermi level on one atom in a supercell of 54 atoms, and the valence electrons relaxed (ΔSCF). Our own script subtracts the reference crystal's result", "program": "VASP 6.6.1, with our DFT code and pydefect 0.10.1 for a charged supercell's images", "known_error": "In our tests on 43 lines of metals it missed the measured shifts by 0.3 eV on average, and Pd's and Pt's in intermetallics were about 0.6 too high."}, "notes": ["The reference is counted from its valence band's top, so the shift is higher than it would be from its Fermi level, by up to its gap. The reference's hole is corrected for its periodic images, and that is subtracted with it.", "A positive shift is a higher binding energy than the reference's. The initial-state part is from the level's depth in the ground state, and the screening part is positive where the hole is screened less well than in the reference. Satellites, vibrations and surfaces are left out.", "The level's depth is from the crystal's own cell, and the screening part from two runs of the supercell with the same settings, with the hole and without. There the hole's atom is a species of its own, and the others may have softer PAW files.", "The reference was calculated at its measured structure."], "values": {"binding_energy_from_the_fermi_level_eV": 98.42, "binding_energy_shift_eV": -0.37, "initial_state_part_eV": -0.12, "screening_part_eV": -0.25, "counted_from": "the Fermi level", "reference_counted_from": "the valence band's top"}, "structure": {"cell": {"a": 6.264, "c": 3.958}, "sites": [["Hf", "3f", 0.4129, 0, 0], ["Cu", "1a", 0, 0, 0], ["Cu", "3g", 0.7533, 0, 0.5], ["Si", "2d", "1/3", "2/3", 0.5]], "relaxed_in": "r²SCAN", "starting_structure": "a calculated one from the Materials Project"}, "ground_state": {"method": "r²SCAN", "program": "our DFT code", "energy_above_hull_meV_per_atom": 0, "magnetic_order": "none"}, "run_times": {"this_property": ["Our DFT code, r²SCAN DFPT permittivity and Born charges with their ground state (2 atoms, 9×9×9 k-mesh, further k-points of its own for the field's response): 3 s on 4 vCPUs (AMD EPYC).", "pydefect, image-charge correction: 2 s on 4 vCPUs (AMD EPYC).", "Its runs, timed or not, include those on its reference."]}}